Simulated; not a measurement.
{"formula": "Sr3Zn3Ga", "space_group": "C2/m", "property": "Bader charges", "method": {"name": "r²SCAN, with Bader's analysis of the density", "program": "our DFT code", "known_error": "In our tests on over 100 crystals, our DFT code's and VASP's mean charges of an element differed by 0.01 e in the median, and by about 0.3 e at most, in perchlorates, where our DFT code's match a calculation with all the electrons."}, "notes": ["Sites are numbered by element in the order of the structure's list, and are given only where an element's atoms differ by 0.05 e or more.", "A Bader charge is not an oxidation state: in a salt it's usually smaller, and in an alloy it also counts how the atoms share the space.", "Our own script averages the atoms' charges, and gives any maximum of the density on a bond between two like atoms of a non-metal or metalloid to those atoms.", "Electrons between the atoms, as in an electride, count as an atom's unless the density has a maximum there."], "values": {"mean_charges_e": {"Sr": 1.26, "Zn": -0.96, "Ga": -0.9}, "charges_of_unlike_sites_e": {"Sr1": 1.31, "Sr2": 1.23, "Sr3": 1.26, "Zn1": -0.54, "Zn2": -1.2, "Zn3": -1.14}, "mean_basin_volumes_Å3": {"Sr": 22.9, "Zn": 32.5, "Ga": 28.9}}, "structure": {"cell": {"a": 11.278, "b": 4.666, "c": 15.849, "beta": 110.73}, "sites": [["Sr", "4i", 0.0525, 0, 0.3949], ["Sr", "4i", 0.1034, 0, 0.9211], ["Sr", "4i", 0.2679, 0, 0.236], ["Zn", "4i", 0.365, 0, 0.4569], ["Zn", "4i", 0.4067, 0, 0.9209], ["Zn", "4i", 0.4292, 0, 0.7634], ["Ga", "4i", 0.246, 0, 0.6082]], "relaxed_in": "r²SCAN", "starting_structure": "a calculated one from the Alexandria database"}, "ground_state": {"method": "r²SCAN", "program": "our DFT code", "energy_above_hull_meV_per_atom": 19, "magnetic_order": "none"}, "run_times": {"this_property": ["Our DFT code, r²SCAN single point with Bader charges (14 atoms, 288 k-points): 32 s on 16 vCPUs (AMD EPYC)."]}}